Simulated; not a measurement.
{"formula": "ScPtB4", "space_group": "Pbam", "property": "plasma frequency and Fermi velocity", "method": {"name": "r²SCAN", "program": "The DFT code and BoltzTraP2 26.3.1", "known_error": "In our tests on 28 metals, its plasma frequencies missed the measured ones by 13% in the median and were mostly too high, most of all in the magnets Fe and FeSn, at 1.7 and 2.6 times the measured."}, "notes": ["BoltzTraP2 interpolated the bands from 402 irreducible k-points. The sums over the Fermi surface are at 300 K, without spin–orbit coupling. The plasma frequency is Drude's, unscreened. All electrons are taken to have one mean free path λ, which isn't calculated. Correlations that make electrons heavier are left out."], "structure": {"cell": {"a": 5.974, "b": 11.43, "c": 3.476}, "sites": [["Sc", "4g", 0.124, 0.1404, 0], ["Pt", "4g", 0.1321, 0.3924, 0], ["B", "4h", 0.045, 0.6911, 0.5], ["B", "4h", 0.1212, 0.5464, 0.5], ["B", "4h", 0.1289, 0.9669, 0.5], ["B", "4h", 0.1878, 0.8162, 0.5]], "relaxed_in": "r²SCAN", "starting_structure": "a calculated one from the Open Quantum Materials Database"}, "values": {"plasma_frequency_eV": 2.91, "rms_fermi_velocity_1e5_m_per_s": 3.27, "resistivity_times_mean_free_path_1e-16_ohm_m2": 22.0, "lowest_plasma_frequency_eV": 2.8, "highest_plasma_frequency_eV": 3.02, "resistivity_times_mean_free_path_along_best_axis_1e-16_ohm_m2": 21.2, "resistivity_times_mean_free_path_along_worst_axis_1e-16_ohm_m2": 22.5}, "ground_state": {"method": "r²SCAN", "program": "dft", "energy_above_hull_meV_per_atom": 95, "magnetic_order": "none"}, "notes_on_the_results": {"notes": ["The plasma frequency is 3.02 eV along a, 2.90 along c and 2.80 along b, with a root mean square of 2.91. On their own k-mesh, these sums have 0.30 states per eV and atom at the Fermi level.", "The resistivity times λ is 21.2 × 10⁻¹⁶ Ω m² along a, 22.1 along b and 22.5 along c, with a harmonic mean of 22.0."]}, "run_times": {"this_property": ["r²SCAN single point with band energies, 5 runs (24 atoms, 210 k-points): from 25 s (bands at 66 k-points) to 53 s (bands at 402 k-points) on 16 vCPUs (Intel Xeon), summing to 3.1 min.", "BoltzTraP2, band interpolation and Boltzmann transport, 3 runs (24 atoms): from 4 s (7 bands, 66 irreducible k-points) to 5 s (8 bands, 402 irreducible k-points) on 4 vCPUs (Intel Xeon), summing to 14 s.", "Together these used 50 vCPU-minutes."]}}